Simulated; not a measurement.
{"formula": "Co7Ir3", "space_group": "Amm2", "property": "electric field gradients and quadrupole couplings", "method": {"name": "r²SCAN", "program": "dft", "known_error": "These runs use the DFT code's usual PAW data, as the ground state did."}, "notes": ["The gradients are for atoms at rest. Vzz is the tensor's principal value of largest size. A coupling is the size of eQVzz/h, for the isotope's tabulated quadrupole moment Q (Stone, IAEA, INDC(NDS)-0833, 2021). A site's number counts its element's sites in the structure's order.", "Spin–orbit coupling is left out, which can move the gradients at and beside Ir. In our tests it moved some heavy elements' by next to nothing, and Bi's in Bi₂Se₃ by over half.", "The gradients are those of the magnetic state, whose order, uneven filling of the orbitals or slight distortion can give a site a gradient or an asymmetry that the structure's symmetry forbids. Where it makes a site's atoms differ, the largest is given. An NQR line leaves out the hyperfine field of that order, which would split it.", "The remaining notes are on the crystal's structure and ground state.", "r²SCAN puts the magnetic metals Cr, Fe and Co too low in energy beside many of their compounds, so one that has been made can seem unstable, most of all where that element is among its competing phases.", "r²SCAN can give a metal moments that are too large, or that the real one lacks, and can choose the wrong order."], "caution": "Some of these results are doubtful; see the notes after them.", "values": {"sites": {"Co1": {"Vzz_1e21_V_per_m2": 0.67, "asymmetry": 0.66, "isotope": "59Co", "quadrupole_coupling_size_MHz": 6.84, "highest_NQR_line_MHz": 1.4}, "Co2": {"Vzz_1e21_V_per_m2": -0.41, "asymmetry": 0.68, "isotope": "59Co", "quadrupole_coupling_size_MHz": 4.17, "highest_NQR_line_MHz": 0.851}, "Co3": {"Vzz_1e21_V_per_m2": -0.62, "asymmetry": 0.28, "isotope": "59Co", "quadrupole_coupling_size_MHz": 6.26, "highest_NQR_line_MHz": 1.33}, "Co4": {"Vzz_1e21_V_per_m2": 0.71, "asymmetry": 0.23, "isotope": "59Co", "quadrupole_coupling_size_MHz": 7.16, "highest_NQR_line_MHz": 1.53}, "Co5": {"Vzz_1e21_V_per_m2": 0.53, "asymmetry": 0.7, "isotope": "59Co", "quadrupole_coupling_size_MHz": 5.43, "highest_NQR_line_MHz": 1.1}, "Co6": {"Vzz_1e21_V_per_m2": 1.0, "asymmetry": 0.3, "isotope": "59Co", "quadrupole_coupling_size_MHz": 10.1, "highest_NQR_line_MHz": 2.15}, "Co7": {"Vzz_1e21_V_per_m2": 0.32, "asymmetry": 0.87, "isotope": "59Co", "quadrupole_coupling_size_MHz": 3.21, "highest_NQR_line_MHz": 0.632}, "Ir1": {"Vzz_1e21_V_per_m2": -3.41, "asymmetry": 0.25, "Vzz_axis": "along c", "isotope": "191Ir", "quadrupole_coupling_size_MHz": 67.3, "highest_NQR_line_MHz": 34.0}, "Ir2": {"Vzz_1e21_V_per_m2": -2.5, "asymmetry": 0.96, "Vzz_axis": "along c", "isotope": "191Ir", "quadrupole_coupling_size_MHz": 49.4, "highest_NQR_line_MHz": 28.2}, "Ir3": {"Vzz_1e21_V_per_m2": -1.97, "asymmetry": 0.71, "Vzz_axis": "along c", "isotope": "191Ir", "quadrupole_coupling_size_MHz": 39.0, "highest_NQR_line_MHz": 21.0}}}, "structure": {"cell": {"a": 3.653, "b": 3.636, "c": 18.2}, "sites": [["Co", "2a", 0, 0, 0], ["Co", "2a", 0, 0, 0.1902], ["Co", "2a", 0, 0, 0.3936], ["Co", "2a", 0, 0, 0.597], ["Co", "2b", 0.5, 0, 0.0984], ["Co", "2b", 0.5, 0, 0.288], ["Co", "2b", 0.5, 0, 0.6901], ["Ir", "2a", 0, 0, 0.789], ["Ir", "2b", 0.5, 0, 0.4985], ["Ir", "2b", 0.5, 0, 0.8941]], "relaxed_in": "r²SCAN", "starting_structure": "a calculated one from the Alexandria database"}, "ground_state": {"method": "r²SCAN", "program": "dft", "energy_above_hull_meV_per_atom": 53, "magnetic_order": "ferromagnetic"}, "notes_on_the_results": {"notes": ["At Ir3, a coarser mesh of k-points changes the gradient by 5%.", "By Löwdin's projections in the DFT code, Ir1's d orbitals hold 8.09 electrons, and dxy + dx²−y² − (dxz + dyz)/2 − dz² is +0.03, with z along the axis of Vzz; Ir2's d orbitals hold 8.09 electrons, and dxy + dx²−y² − (dxz + dyz)/2 − dz² is +0.04, with z along the axis of Vzz; Ir3's d orbitals hold 8.04 electrons, and dxy + dx²−y² − (dxz + dyz)/2 − dz² is +0.10, with z along the axis of Vzz. These counts move charge from anions to cations, so they compare only between sites with like neighbours, and to about 0.03 electron. A positive imbalance makes Vzz more positive, but uneven p orbitals, which aren't counted, often outweigh it.", "The gradient at Ir1, Ir2 and Ir3 is less sure than the known error says.", "At Co1, Co2, Co3, Co4, Co5, Co6 and Co7, a coarser mesh of k-points may change the gradient by up to a quarter, or by 0.04 × 10²¹ V/m² where it is small.", "Where the asymmetry is near 1, Vzz's sign and axis say little."]}, "run_times": {"this_property": ["r²SCAN single point with electric field gradients (10 atoms, 3,648 k-points, spin-polarised): 3.0 min on 16 vCPUs (Intel Xeon).", "r²SCAN single point with electric field gradients on a coarser k-mesh as a check (10 atoms, 1,620 k-points, spin-polarised): 2.8 min on 16 vCPUs (Intel Xeon).", "r²SCAN single point (10 atoms, 720 k-points, spin-polarised): 2.3 min on 16 vCPUs (AMD EPYC).", "Together these used 2.2 vCPU-hours."]}}